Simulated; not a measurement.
{"formula": "Ba3(BO3)P", "space_group": "P6_3/mmc", "property": "elastic stiffness", "method": {"name": "r²SCAN, from the stresses under strains of about 1% with the atoms relaxed, at 0 K", "program": "dft", "known_error": "In our tests of r²SCAN on semiconductors and insulators without moments, the bulk modulus was typically 6% from the measured one (167 crystals), and the shear modulus 4%, mostly too high (57)."}, "notes": ["The constants are the independent ones, in Voigt's notation, with x along a and y in the plane of a and b.", "The first three moduli are a polycrystal's, as Hill's means of Reuss's and Voigt's bounds, and they give the sound speeds and the Debye temperature. The hydrostatic bulk modulus is a single crystal's, in the limit of zero pressure. The minimum conductivity is Cahill's estimate of what vibrations alone would carry in the same solid fully disordered, at high temperature, and isn't the crystal's.", "An elastically stable crystal can still have unstable vibrations.", "The remaining notes are on the crystal's structure and ground state.", "The gap in r²SCAN is typically 20 to 30% too narrow, by our tests."], "values": {"bulk_modulus_GPa": 49.4, "shear_modulus_GPa": 29.9, "young_modulus_GPa": 74.7, "poisson_ratio": 0.25, "elastically_stable": true, "elastic_constants_GPa": {"C11": 116, "C12": 38.4, "C13": 26.3, "C33": 59.0, "C44": 24.8}, "density_g_per_cm3": 4.65, "hydrostatic_bulk_modulus_GPa": 46.2, "bulk_modulus_bounds_GPa": [46.2, 52.5], "shear_modulus_bounds_GPa": [28.9, 31.0], "universal_anisotropy_index": 0.5, "bulk_over_shear_modulus": 1.65, "young_moduli_along_x_y_z_GPa": [97.3, 97.3, 50.0], "linear_compressibilities_along_x_y_z_per_TPa": [4.24, 4.24, 13.2], "longitudinal_sound_speed_km_per_s": 4.38, "transverse_sound_speed_km_per_s": 2.54, "mean_sound_speed_km_per_s": 2.82, "debye_temperature_K": 297, "minimum_lattice_thermal_conductivity_W_per_m_K": 0.66}, "structure": {"cell": {"a": 5.515, "c": 13.615}, "sites": [["Ba", "2b", 0, 0, 0.25], ["Ba", "4f", "1/3", "2/3", 0.5989], ["B", "2c", "1/3", "2/3", 0.25], ["P", "2a", 0, 0, 0], ["O", "6h", 0.4785, 0.957, 0.25]], "relaxed_in": "r²SCAN", "starting_structure": "a measured one from the Crystallography Open Database"}, "ground_state": {"method": "r²SCAN", "program": "dft", "energy_above_hull_meV_per_atom": 0, "magnetic_order": "none"}, "run_times": {"this_property": ["r²SCAN relaxation in a fixed cell for the elastic constants, 5 runs (16 atoms, 81 k-points): from 9 s (4 steps) to 17 s (5 steps) on 16 vCPUs (AMD EPYC), summing to 60 s."]}}